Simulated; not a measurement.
{"material": "amorphous Zn₇₀Ga₁₅Si₁₅ oxide", "family": "amorphous oxide semiconductors", "design": {"base": "Zn", "second": "Ga", "second_percent": 15, "third": "Si", "third_percent": 15, "fourth": null, "fourth_percent": 0}, "nominal_atomic_percent": {"Ga": 6.74, "O": 55.06, "Si": 6.74, "Zn": 31.46}, "method": "The learned potential PET-MAD-S 1.6 cooled 6 melts of about 99 atoms (starting temperature 2600 to 3100 K) at 56 to 69 K/ps, with its pressure corrected to DFT's, to 45% of their starting temperature, and then to 300 K in a few ps. r²SCAN+rVV10 then relaxed each glass's atoms and volume at 0 K. Springs kept the hot anions from pairing. So fast a quench leaves more disorder than a real glass has, and the composition may really crystallise or unmix. VASP then calculated the cells in r²SCAN+rVV10 at one k-point, without spin. A cell counts as relaxed if no force is over 0.15 eV/Å. A learned potential proposes how the ions follow a strain or a field, and directions in which it slides are pinned. That can leave one cell's modulus a fifth too high. The moduli are Voigt's averages, an upper bound. Neighbours are counted within 1.32 times the cation's usual distance to its three nearest anions, and their means are over the cations. The mean bond length averages each kind of bond's median. The formation energy is from the elements' crystals and molecules, whose runs had their own cutoff and k-meshes, with no correction. The electrons' responses are plain r²SCAN's. ε∞ is from our DFT code, by perturbation theory on a 3×3×3 mesh, with the cells as VASP had relaxed them. The ions' part of κ is VASP's, with Born charges from a finite field at one k-point. The spectrum is VASP's, of independent electrons on a 3×3×3 mesh, with the empty bands raised by HSE06's shift. Tauc's line is fitted where α is 30,000 to 200,000 per cm, and no gap is given where it ends well below the cells' lowest transitions. The index is at 633 nm, from our DFT code's ε∞, with that spectrum's dispersion.", "check_against_measurements": {"summary": "Against measurements on dense films and bulk glasses of oxides and oxynitrides, this method's mean error, and its root-mean-square error in a change, were: density 1% low and 5% (45 cases); Young's modulus 18% low and 21% (29 cases); index 1% high and 3% (34 cases); dielectric constant κ 3% low and 37% (76 cases); Tauc gap 13% low and 23% (31 cases, and 1 with no value). Over amorphous materials of all sorts, they were 1% high and 2% for 50 bond lengths, and 1% high and 13% for 53 coordination numbers. No formation energy or thermal conductivity was compared. Those cases had ε∞ from VASP's finite field at one k-point, so the index and κ with our DFT code's ε∞ haven't been compared with measurements.", "properties": {"density": {"bar": "met", "least_change_taken_as_resolved": "12%"}, "Young's modulus": {"bar": "missed, with an error in a change of 21% (23% among films), against a bar of 11% and 64% for predicting no change", "least_change_taken_as_resolved": "26%"}, "refractive index": {"bar": "missed, with an error in a change of 4.1% among films, against a bar of 3.5% and 19% for predicting no change", "least_change_taken_as_resolved": "7%"}, "dielectric constant κ": {"bar": "missed, with an error in a change of 37% (45% among films), against a bar of 15% and 90% for predicting no change", "least_change_taken_as_resolved": "57%"}, "mean bond length": {"bar": "missed, with an error in a change of 2.7% among films, against a bar of 2% and 22% for predicting no change", "least_change_taken_as_resolved": "4%"}, "mean coordination number": {"bar": "missed, with an error in a change of 13% (15% among films), against a bar of 10% and 69% for predicting no change", "least_change_taken_as_resolved": "17%"}}}, "density_g_per_cm3": {"mean": 4.847, "standard_error": 0.051, "cells": 6}, "youngs_modulus_gpa": {"mean": 84.058, "standard_error": 2.41, "cells": 6}, "refractive_index": {"mean": 1.899, "standard_error": 0.015, "cells": 4}, "static_dielectric_constant": {"mean": 10.976, "standard_error": 0.675, "cells": 4}, "mean_coordination": {"mean": 4.124, "standard_error": 0.042, "cells": 6}, "mean_bond_length_angstrom": {"mean": 1.908, "standard_error": 0.003, "cells": 6}, "formation_energy_ev_per_atom": {"mean": -1.914, "standard_error": 0.009, "cells": 6}, "reuss_lower_bound_on_youngs_modulus_gpa": 78.357, "neighbours": {"Ga": {"O": {"number": 4.15, "median_distance_angstrom": 1.861}}, "O": {"Ga": {"number": 0.508, "median_distance_angstrom": 1.861}, "Si": {"number": 0.489, "median_distance_angstrom": 1.634}, "Zn": {"number": 2.37, "median_distance_angstrom": 1.974}}, "Si": {"O": {"number": 4.0, "median_distance_angstrom": 1.634}}, "Zn": {"O": {"number": 4.144, "median_distance_angstrom": 1.974}}}, "notes_on_the_results": {"remarks": ["HSE06's highest filled and lowest empty levels at Γ, which may be a defect's, lie 2.97, 2.90, 2.94, 3.24 eV apart in the cells. It puts the six levels on each side of the gap 1.31 eV further apart, on average, than r²SCAN does.", "No Tauc gap is given, since the fitted line ends below the cells' lowest transitions.", "The cells' own indices are 1.886, 1.938, 1.870, 1.900, and those cells' mean density is 4.821 g/cm³."]}, "run_times": ["r²SCAN response to a field in our DFT code, 4 runs (98 to 102 atoms): 24 to 27 s each on one H100."]}